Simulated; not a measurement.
{"formula": "La4Ni3O10", "space_group": "I4/mmm", "property": "barrier to an atom's migration", "of": {"atom": "O", "mechanism": "vacancy", "path": "the easiest"}, "method": {"name": "a search for hops in the learned potential PET-OMat, which gave no path to be calculated in r²SCAN+U (U = 2.4 eV on Ni)", "program": "UPET 0.3.1 and ASE 3.30", "known_error": "Nonmetals' vacancies in metals weren't tested against measurements, but plain r²SCAN missed 15 measured barriers of other vacancies by 0.12 eV on average; none of those tests was on a magnet."}, "notes": ["Within one search, any second potential only recalculates the energies, with no atom moved, and its figures aren't given here.", "The remaining notes are on the crystal's structure and ground state.", "A measured crystal that otherwise matches it is reported with a distortion to a lower symmetry, which the calculated one lacks.", "A real form can lie above another if it is made at high pressure or temperature. DFT can also misrank two forms, as r²SCAN puts rutile above anatase, and hcp Co above bcc.", "r²SCAN+U can choose the wrong magnetic order, or give one to a crystal that really has none."], "caution": "Some of these results are doubtful; see the notes after them.", "structure": {"cell": {"a": 3.846, "c": 27.94}, "sites": [["La", "4e", 0, 0, 0.3017], ["La", "4e", 0, 0, 0.433], ["Ni", "2a", 0, 0, 0], ["Ni", "4e", 0, 0, 0.1397], ["O", "4c", 0, 0.5, 0], ["O", "4e", 0, 0, 0.0682], ["O", "4e", 0, 0, 0.2165], ["O", "8g", 0, 0.5, 0.1392]], "relaxed_in": "r²SCAN+U (U = 2.4 eV on Ni)", "starting_structure": "a calculated one from the Materials Project"}, "values": {"barrier_eV": null}, "ground_state": {"method": "r²SCAN+U", "program": "dft", "energy_above_hull_meV_per_atom": 12, "magnetic_order": "ferromagnetic", "kind_of_order_is_decided_in_this_method": false}, "notes_on_the_results": {"notes": ["No barrier is given, since the perfect crystal is unstable in the learned potential PET-OMat: relaxed from small random shifts, its atoms end up to 0.4 Å from their sites, and its energy falls by 9 meV per atom, which is too far for the search to follow hops between those sites. That rests on structures that the potential relaxed and DFT didn't.", "The remaining notes are on the crystal's structure and ground state.", "The crystal lies 12 meV per atom above another structure of this formula, a measured one (COD 1521522) in space group Cmce.", "The magnetic order is undecided, since the lowest states are too close to rank with confidence.", "The Ni ions lie on a symmetry axis and, by a rough count from the net moment, may have their d level partly filled, and no run started from a Jahn–Teller distortion that alternates from ion to ion. So r²SCAN+U could have missed a gap that needs such a distortion, or an order of the orbitals or charges.", "The crystal comes out as a metal with its U, which suits insulators: a U favours moments, and an order of charges or orbitals that would open a gap can be missed."]}, "run_times": {"this_property": ["The learned potential PET-OMat, relaxations and nudged elastic bands for a vacancy's hops, unfinished (67 atoms): 32 s on 16 vCPUs (AMD EPYC)."]}}